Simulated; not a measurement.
{"formula": "URu2Si2", "space_group": "I4/mmm", "property": "relaxed structure and ground state", "method": {"name": "r²SCAN", "program": "dft", "spin_orbit_shift_from": {"band gap": "r²SCAN+SOC", "formation energy": "r²SCAN+SOC"}, "in_general": "The crystal is relaxed with density functional theory in a plane-wave PAW code, using r²SCAN, a meta-GGA functional, with spin. DFT starts from a learned potential's guess (PET-MAD or PET-OMat) where that lies near the starting structure, and from the starting structure too where the guess goes far. A few collinear magnetic orders are tried wherever a moment survives, and the relaxation keeps the starting symmetry unless such an order lowers it. All this is at 0 K, for perfectly ordered crystals, without zero-point energy, spin–orbit coupling, a Hubbard U or long-range dispersion forces.", "caveats": ["The moments on uranium are the spins alone, without the orbital moment, which opposes the spin and is usually as large or larger. The real moments on uranium, and their order, may be quite different, and in many such metals they vanish.", "DFT can miss strong correlation in the 5f bands of uranium, so the real states at the Fermi level may be quite different.", "In our tests, r²SCAN's volumes for metals with moments on uranium ran from 4% too small to 7% too large."]}, "notes": ["A partly filled 5f shell has several states in r²SCAN, and a calculation can end in one that is up to 0.1 eV per atom above the lowest, with another gap and another ranking of the magnetic orders. In our tests, r²SCAN's volumes for metals with moments on uranium ran from 4% too small to 7% too large.", "The moments on uranium are the spins alone, without the orbital moment, which opposes the spin and is usually as large or larger. The real moments on uranium, and their order, may be quite different, and in many such metals they vanish.", "Uranium has no stable isotope, so this crystal is radioactive."], "caution": "Some of these results are doubtful; see the notes after them.", "structure": {"cell": {"a": 4.165, "c": 9.554}, "sites": [["U", "2a", 0, 0, 0], ["Ru", "4d", 0, 0.5, 0.25], ["Si", "4e", 0, 0, 0.3702]], "relaxed_in": "r²SCAN", "starting_structure": "a measured one from the Crystallography Open Database", "before_relaxation": {"space_group": "I4/mmm", "cell": {"a": 4.13, "c": 9.6}, "sites": [["U", "2a", 0, 0, 0], ["Ru", "4d", 0, 0.5, 0.25], ["Si", "4e", 0, 0, 0.371]]}}, "values": {"volume_Å3_per_atom": 16.57, "density_g_per_cm3": 9.95, "formation_energy_eV_per_atom": -0.828, "cohesive_energy_eV_per_atom": 6.31, "band_gap_eV": 0.0, "formation_energy_with_spin_orbit_eV_per_atom": -0.836, "band_gap_with_spin_orbit_eV": 0.0, "magnetic_order": "ferromagnetic", "net_spin_moment_μB_per_formula_unit": 2.33, "largest_atomic_spin_moment_μB": 2.26}, "measured": ["Measured at an unlisted temperature: a = 4.130 Å and c = 9.600 Å (Burlet et al., Journal of Magnetism and Magnetic Materials 108, 202, 1992; COD 1539916). The relaxed volume is 1.2% larger. In the measured cell, the relaxed fractional coordinates put every atom within 0.01 Å of its measured place."], "notes_on_the_results": {"notes": ["Relaxed URu₂Si₂: space group I4/mmm, 5 atoms in the primitive cell, 16.57 Å³ per atom, 9.95 g/cm³", "Neighbours: U has 8 Ru at 3.17 Å and 8 Si at 3.20 Å [2 more Si at 3.54 Å]. Ru has 4 Si at 2.38 Å, 4 Ru at 2.94 Å and 4 U at 3.17 Å. Si has 4 Ru at 2.38 Å, 1 Si at 2.48 Å and 4 U at 3.20 Å [1 more U at 3.54 Å].", "Formation energy: −0.828 eV per atom, from α-U (space group Cmcm), hcp Ru (space group P6_3/mmc) and Si (space group Fd-3m).", "Magnetism: undecided, since the lowest states are too close to rank with confidence. One has opposed spins and no net moment, and the results here are for another, which is ferromagnetic, with a net moment of 2.33 μB per formula unit (μ₀M = 0.328 T). The moments within atomic spheres, whose radii are about 0.4 of each atom's shortest bond and so grow with it, are U 2.26, Ru −0.12 μB.", "This is the lowest state found from seven collinear starts. On the structure relaxed from parallel spins, rougher runs with fewer k-points give the states these energies in meV per U, by the share of U–U pairs that are opposed: parallel, 0; half at 4.16 Å and 1/4 at 5.61 Å, +0.9; all at 4.16 Å and half at 5.61 Å, +2.6; 1/4 at 4.16 Å and 1/4 at 5.61 Å, +9.0. With each relaxed and with the full k-points, the best other state lies 0.3 meV per U higher. The list leaves out further states, from +13.8 up.", "Band gap (r²SCAN): none, so it is a metal. The density of states at the Fermi level, averaged over about 0.1 eV, is 0.49 per eV per atom. Its spin polarisation is 3%, in favour of the majority spin. DFT can miss strong correlation in the 5f bands of uranium, so the real states at the Fermi level may be quite different.", "In r²SCAN it is a metal with spin–orbit coupling and without it. The coupling raises the density of states at the Fermi level by 0.08 per eV per atom, to 0.57.", "Spin moments in μB with the coupling (and without it, on the same k-mesh), started from the ground state's own along c: U 2.08 (2.25), net 2.11 (2.29) per formula unit. Orbital moments aren't counted.", "In r²SCAN the coupling lowers the formation energy by 0.008 eV per atom, to −0.836."]}, "run_times": {"this_calculation": ["r²SCAN single point, 10 runs: from 7 s (5 atoms, 400 k-points, light settings) to 44 s (5 atoms, 1,152 k-points, spin-polarised) on 4 vCPUs, summing to 3.4 min.", "r²SCAN single point, 5 runs (spin-polarised): from 15 s (10 atoms, 256 k-points, light settings) to 45 s (20 atoms, 288 k-points) on 16 vCPUs, summing to 2.3 min.", "r²SCAN relaxation (5 atoms, 512 k-points, spin-polarised, 6 steps): 57 s on 4 vCPUs (AMD EPYC).", "r²SCAN relaxation, 2 runs (spin-polarised, 4 steps): 72 s (10 atoms, 240 k-points) and 85 s (20 atoms, 120 k-points) on 16 vCPUs (AMD EPYC).", "r²SCAN single point with band energies (5 atoms, 1,152 k-points, bands at 284 k-points, spin-polarised): 13 s on 16 vCPUs (AMD EPYC).", "r²SCAN single point with density of states (5 atoms, 243 k-points, 1,944-point k-mesh for the density of states, spin-polarised): 17 s on 4 vCPUs (AMD EPYC).", "r²SCAN+SOC single point with density of states (5 atoms, 243 k-points, 1,944-point k-mesh for the density of states): 20 s on 16 vCPUs (AMD EPYC).", "Together these used 1.8 vCPU-hours."]}}